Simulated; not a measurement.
{"material": "Pbcn W₂C(101) on C2/m Ni₃Sn₄(20-1)", "family": "joints between two conductors", "design": {"substrate": "Ni3Sn4", "film": "W2C", "fit": 1}, "method": "One abrupt interface between two stoichiometric slabs in vacuum, at 0 K, with the film strained to the substrate. Indices are on the axes of each space group's standard setting. Each crystal was relaxed beforehand in r²SCAN+rVV10 in VASP. The learned potential PET-MAD ranked its faces and endings, and with D3 chose the arrangement, and but for magnetic metals and some other magnets set the film's thinning and inner displacements and each slab's far face, which DFT holds as they are. r²SCAN+rVV10 in our DFT code (PAW, 480 eV, dipole correction) relaxed up to 6 Å on each side of the interface, and the same atoms of each slab alone, for up to three pairs of endings. The values are those of the pair with the highest work of separation less the cost of its two cuts, which is the potential's less what the bare slabs gain in DFT.", "check_against_measurements": {"summary": "The works were compared with published values for 30 pairs. The 6 pairs of solid elements, whose values rest on estimated surface energies, were 0.27 J/m² off (root mean square), but the 24 of a metal on a carbide, nitride or boride, mostly measured as liquid drops and then raised by 28% (the median by which the solid metals' calculated surface energies exceed their liquids' measured surface tensions), were 1.3 J/m² too high on average, and their differences hardly beat predicting none (1.15 against 1.26 J/m²). The work functions of 41 faces, nearly all of elements, were 0.31 eV off, and 0.11 eV too low on average. Works between other compounds, and the distance, are unchecked. About a fifth of the library was added after this comparison: most of its magnets, ordered alloys and semimetals, every crystal of over 24 atoms, and those with Pr, Nd or a noble gas.", "properties": {"work of separation": {"bar": "missed, with an error in a change of 1.18 J/m², against a bar of 0.45 and 1.44 for predicting no change", "least_change_taken_as_resolved": "1.45 J/m²"}, "contact potential": {"bar": "missed, with an error in a change of 0.41 eV, against a bar of 0.30 and 0.82 for predicting no change", "least_change_taken_as_resolved": "0.45 eV"}}}, "warnings": ["Nothing tests how far the two crystals would react in time, or whether this interface could be grown. Other faces, endings or oxygen contents can give very different values."], "substrate": {"formula": "Ni3Sn4", "space_group": "C2/m", "lattice_lengths_A": [12.135, 4.041, 5.201], "face": "(20-1)", "cells_in_the_ending": 1, "outer_planes_before_relaxing": "Sn, Ni at 0.3 Å, Ni at 0.7 Å, Ni at 1.2 Å", "on_the_relaxed_bare_face": "each element's outermost atom lies at a depth of 0.0 Å for Sn and 0.5 Å for Ni", "bare_work_function_eV": 4.46}, "film": {"formula": "W2C", "space_group": "Pbcn", "lattice_lengths_A": [4.705, 6.063, 5.194], "face": "(101)", "cells_in_the_ending": 1, "outer_planes_before_relaxing": "W₂, WC₂ at 0.4 Å, W at 0.6 Å, W₂ at 1.8 Å", "on_the_relaxed_bare_face": "each element's outermost atom lies at a depth of 0.0 Å for C and 0.3 Å for W", "note": "The lattice lengths are the unstrained crystal's, and the bare levels the strained film's.", "bare_work_function_eV": 4.53}, "fit": "2 cells of W₂C(101) on 3 of Ni₃Sn₄(20-1), with [1-1-1] along [132], in 83.4 Å² and 147 atoms; the film is strained by +0.0% and −1.8% in the plane and +0.9% along its normal", "values": {"work_of_separation_J_per_m2": 3.26, "shortest_distance_across_A": 2.01, "contact_potential_eV": 0.08}, "standard_errors": {"work_of_separation_J_per_m2": 0.01, "contact_potential_eV": 0.13, "shortest_distance_across_A": 0.17}, "definitions": {"work_of_separation_J_per_m2": "The energy to part the interface into two relaxed slabs, with the film still strained.", "shortest_distance_across_A": "The shortest distance between an atom of the substrate and one of the film.", "contact_potential_eV": "The film's work function less the substrate's, on the bare faces that join.", "standard_errors": "Rough allowances for tied endings, a field in a slab, charge in r²SCAN's bands or a semimetal's gap on the k-mesh. They aren't statistical, and leave out the method's own error."}, "search": ["the learned potential PET-MAD, with D3's dispersion, relaxed 126 placings of 9 pairs of endings, and has a work of separation of 3.47 J/m² for this one", "Ni₃Sn₄ ends, before relaxing and in one cell of its face, in Sn, Ni at 0.3 Å, Ni at 0.7 Å, Ni at 1.2 Å", "W₂C ends, before relaxing and in one cell of its face, in W₂, WC₂ at 0.4 Å, W at 0.6 Å, W₂ at 1.8 Å"], "other_endings": ["in the same DFT with W₂C ending in W, W₂ at 1.2 Å, WC₂ at 1.5 Å, W at 1.7 Å (the cut goes through a plane of W₂, and leaves it partly filled, with W), which ranks 0.07 J/m² behind: contact potential −0.17 eV and work of separation 3.28 J/m², with a bare work function of 4.28 eV for W₂C and W–Ni nearest across (its joined cell's furthest atom, of W, moved 0.50 Å)", "in the same DFT with W₂C ending in WC₂, W₂ at 0.5 Å, W₂ at 1.7 Å, WC₂ at 2.1 Å (the cut goes through a plane of W₂C₂, and leaves it partly filled, with WC₂), which ranks 0.44 J/m² behind: contact potential +0.12 eV and work of separation 2.92 J/m², with a bare work function of 4.58 eV for W₂C and C–Ni nearest across (its joined cell's furthest atom, of Sn, moved 0.91 Å)", "another pair of endings ties with the first, in this ranking or in the potential's alone, so its values could have come first"], "bonding": "shortest distance across 2.01 Å (C–Ni, the film's atom first); contacts within 1.17 times their covalent radii and 0.7 Å of both atoms' shortest: C–Ni 2.4 per nm² at 2.01–2.03 Å, C–Sn 2.4 per nm² at 2.20–2.42 Å, W–Ni 15.6 per nm² at 2.48–3.30 Å, W–Sn 12.0 per nm² at 2.79–3.17 Å", "structure": {"cell_A": [[6.061, 6.879, 0.0], [-6.061, 6.879, 0.0], [0.0, 0.0, 38.4]], "symbols": "Sn Sn Sn Ni Ni Ni Sn Sn Sn Sn Ni Ni Ni Sn Sn Sn Sn Ni Ni Ni Sn Sn Sn Sn Ni Ni Ni Sn Sn Sn Sn Ni Ni Ni Sn Sn Sn Sn Ni Ni Ni Sn Sn Sn Sn Ni Ni Ni Sn Sn Sn Sn Ni Ni Ni Sn Sn Sn Sn Ni Ni Ni Sn W W C C W W W W C C W W W W C C W W W W C C W W W W C C W W W W C C W W W W C C W W W W C C W W W W C C W W W W C C W W W W C C W W W W C C W W W W C C W W W W C C W W", "substrate_atoms": 63, "positions_from_the_learned_potential_A": [[-0.0, 9.24, 7.0], [-4.04, 4.74, 7.22], [-0.0, 13.69, 8.58], [0.0, 11.04, 8.98], [0.0, 8.27, 9.34], [-4.04, 5.6, 9.84], [2.02, 9.77, 9.97], [0.0, 11.95, 11.43], [-0.0, 7.4, 11.7], [2.02, 9.58, 13.01], [-0.0, 13.73, 13.34], [0.0, 11.03, 13.75], [-0.01, 8.3, 14.18], [-4.03, 5.6, 14.47], [2.0, 7.75, 15.79], [-0.0, 10.1, 16.08], [-3.97, 5.26, 17.39], [2.09, 9.47, 17.72], [-2.02, 6.75, 18.18], [0.12, 10.98, 18.56], [-0.02, 8.35, 18.9], [2.02, 2.36, 7.0], [4.04, 4.74, 7.22], [2.02, 6.81, 8.58], [2.02, 4.16, 8.98], [-4.04, 8.27, 9.34], [4.04, 5.6, 9.84], [-2.02, 9.77, 9.97], [2.02, 5.07, 11.43], [-4.04, 7.4, 11.7], [-2.02, 9.58, 13.01], [2.02, 6.85, 13.34], [2.02, 4.15, 13.75], [-4.03, 8.29, 14.19], [4.04, 5.6, 14.56], [-2.0, 7.76, 15.84], [2.06, 3.28, 16.05], [4.03, 5.34, 17.74], [-1.99, 9.62, 17.72], [-5.97, 6.81, 18.1], [1.89, 4.15, 18.55], [-4.02, 8.36, 18.55], [-2.02, 2.36, 7.0], [-0.0, 4.74, 7.22], [-2.02, 6.81, 8.58], [-2.02, 4.16, 8.98], [4.04, 8.27, 9.34], [0.0, 5.6, 9.84], [0.0, 2.89, 9.97], [-2.02, 5.07, 11.43], [4.04, 7.4, 11.7], [-0.0, 2.7, 13.01], [-2.02, 6.85, 13.34], [-2.02, 4.15, 13.75], [4.03, 8.28, 14.16], [-0.01, 5.6, 14.45], [0.01, 0.88, 15.77], [-2.03, 3.17, 16.07], [-0.1, 5.29, 17.35], [-0.06, 2.67, 17.68], [1.89, 6.8, 18.09], [-2.06, 4.14, 18.82], [4.11, 8.35, 18.92], [-0.61, 0.9, 31.23], [-3.5, 7.6, 31.17], [1.03, 2.16, 31.4], [-3.57, 5.61, 31.17], [2.34, 3.63, 30.71], [-0.44, 3.48, 30.61], [0.9, 12.57, 29.72], [3.95, 5.75, 29.59], [5.5, 7.16, 29.33], [-2.13, 10.59, 29.35], [3.91, 8.54, 29.08], [0.95, 1.73, 29.05], [-0.59, 10.73, 27.88], [2.44, 10.77, 27.84], [0.9, 12.17, 27.62], [-3.61, 8.71, 27.55], [-3.61, 6.65, 27.31], [5.47, 6.71, 27.28], [0.93, 1.95, 26.12], [3.95, 8.88, 26.1], [-0.57, 3.39, 25.82], [3.93, 6.82, 25.82], [3.95, 4.77, 25.54], [0.93, 11.7, 25.52], [5.48, 6.93, 24.39], [-3.6, 6.99, 24.32], [0.89, 1.5, 24.06], [-3.6, 4.93, 24.06], [2.44, 2.89, 23.83], [-0.6, 2.95, 23.74], [0.93, 11.91, 22.59], [3.93, 5.11, 22.58], [5.5, 6.48, 22.35], [-2.12, 3.06, 22.23], [3.95, 7.88, 22.08], [0.87, 1.08, 22.02], [-0.5, 3.22, 20.87], [2.37, 3.14, 20.97], [0.94, 11.53, 20.34], [-3.6, 8.0, 20.68], [-3.52, 6.02, 20.29], [-0.61, 12.9, 20.32], [-0.61, 7.78, 31.23], [2.56, 7.6, 31.17], [1.03, 9.04, 31.4], [2.49, 5.61, 31.17], [2.34, 10.51, 30.71], [-0.44, 10.36, 30.61], [0.9, 5.69, 29.72], [-2.11, 5.75, 29.59], [-0.56, 7.16, 29.33], [-2.13, 3.71, 29.35], [-2.15, 8.54, 29.08], [0.95, 8.61, 29.05], [-0.59, 3.85, 27.88], [2.44, 3.89, 27.84], [0.9, 5.29, 27.62], [2.45, 8.71, 27.55], [2.45, 6.65, 27.31], [-0.59, 6.71, 27.28], [0.93, 8.83, 26.12], [-2.11, 8.88, 26.1], [-0.57, 10.27, 25.82], [-2.13, 6.82, 25.82], [-2.11, 4.77, 25.54], [0.93, 4.82, 25.52], [-0.58, 6.92, 24.37], [2.44, 7.0, 24.33], [0.89, 8.36, 24.03], [2.45, 4.95, 24.07], [2.45, 9.76, 23.77], [-0.58, 9.82, 23.77], [0.93, 5.03, 22.58], [-2.13, 5.09, 22.52], [-0.57, 6.46, 22.26], [-2.12, 9.92, 22.33], [-2.13, 7.86, 22.11], [0.86, 7.97, 21.94], [-0.51, 10.14, 21.01], [2.38, 10.07, 20.82], [1.01, 4.59, 20.33], [2.42, 8.01, 20.62], [2.56, 6.02, 20.39], [-0.6, 5.9, 20.24]], "relaxed_positions_A": [[-0.0, 9.24, 7.0], [-4.04, 4.74, 7.22], [-0.0, 13.69, 8.58], [0.0, 11.04, 8.98], [0.0, 8.27, 9.34], [-4.04, 5.6, 9.84], [2.02, 9.77, 9.97], [0.0, 11.95, 11.43], [-0.0, 7.4, 11.7], [2.02, 9.58, 13.01], [0.0, 13.73, 13.34], [0.0, 11.03, 13.75], [-0.0, 8.31, 14.17], [-4.03, 5.6, 14.49], [2.0, 7.74, 15.82], [-0.0, 10.11, 16.1], [-3.96, 5.29, 17.43], [2.08, 9.47, 17.75], [-2.01, 6.77, 18.21], [0.17, 10.99, 18.64], [-0.02, 8.33, 18.95], [2.02, 2.36, 7.0], [4.04, 4.74, 7.22], [2.02, 6.81, 8.58], [2.02, 4.16, 8.98], [-4.04, 8.27, 9.34], [4.04, 5.6, 9.84], [-2.02, 9.77, 9.97], [2.02, 5.07, 11.43], [-4.04, 7.4, 11.7], [-2.02, 9.58, 13.01], [2.02, 6.85, 13.34], [2.02, 4.15, 13.75], [-4.03, 8.31, 14.18], [4.05, 5.61, 14.6], [-2.0, 7.77, 15.85], [2.07, 3.29, 16.07], [4.02, 5.31, 17.91], [-1.97, 9.61, 17.77], [-5.98, 6.84, 18.13], [1.84, 4.15, 18.61], [-4.03, 8.38, 18.6], [-2.02, 2.36, 7.0], [-0.0, 4.74, 7.22], [-2.02, 6.81, 8.58], [-2.02, 4.16, 8.98], [4.04, 8.27, 9.34], [0.0, 5.6, 9.84], [0.0, 2.89, 9.97], [-2.02, 5.07, 11.43], [4.04, 7.4, 11.7], [0.0, 2.7, 13.01], [-2.02, 6.85, 13.34], [-2.02, 4.15, 13.75], [4.03, 8.29, 14.13], [-0.01, 5.6, 14.47], [0.0, 0.89, 15.79], [-2.05, 3.16, 16.08], [-0.12, 5.29, 17.39], [-0.06, 2.67, 17.67], [1.9, 6.8, 18.12], [-2.09, 4.14, 18.94], [4.1, 8.34, 18.95], [-0.62, 0.9, 31.28], [-3.5, 7.6, 31.22], [1.02, 2.16, 31.44], [-3.58, 5.61, 31.21], [2.34, 3.63, 30.76], [-0.45, 3.48, 30.66], [0.89, 12.57, 29.76], [3.94, 5.75, 29.64], [5.49, 7.16, 29.37], [-2.13, 10.59, 29.39], [3.91, 8.54, 29.13], [0.95, 1.73, 29.1], [-0.59, 10.72, 27.92], [2.44, 10.77, 27.89], [0.89, 12.17, 27.66], [-3.61, 8.71, 27.6], [-3.62, 6.65, 27.36], [5.47, 6.71, 27.32], [0.92, 1.95, 26.17], [3.95, 8.88, 26.14], [-0.58, 3.39, 25.86], [3.92, 6.82, 25.86], [3.95, 4.77, 25.59], [0.92, 11.7, 25.57], [5.48, 6.93, 24.44], [-3.6, 6.99, 24.39], [0.89, 1.5, 24.11], [-3.6, 4.93, 24.1], [2.46, 2.88, 23.9], [-0.6, 2.94, 23.79], [0.93, 11.9, 22.65], [3.91, 5.1, 22.62], [5.49, 6.46, 22.42], [-2.12, 3.05, 22.28], [3.94, 7.88, 22.1], [0.88, 1.04, 22.08], [-0.52, 3.2, 20.89], [2.38, 3.12, 21.01], [0.9, 11.51, 20.44], [-3.59, 8.0, 20.72], [-3.53, 6.01, 20.35], [-0.6, 12.93, 20.38], [-0.62, 7.77, 31.28], [2.56, 7.6, 31.22], [1.02, 9.04, 31.44], [2.48, 5.61, 31.21], [2.34, 10.51, 30.76], [-0.45, 10.35, 30.66], [0.89, 5.69, 29.76], [-2.12, 5.75, 29.64], [-0.57, 7.16, 29.37], [-2.13, 3.71, 29.39], [-2.16, 8.54, 29.13], [0.95, 8.6, 29.1], [-0.59, 3.85, 27.92], [2.44, 3.89, 27.89], [0.89, 5.29, 27.66], [2.45, 8.71, 27.6], [2.45, 6.65, 27.36], [-0.6, 6.71, 27.32], [0.92, 8.83, 26.17], [-2.11, 8.88, 26.14], [-0.58, 10.26, 25.86], [-2.14, 6.82, 25.86], [-2.11, 4.77, 25.59], [0.92, 4.82, 25.57], [-0.57, 6.91, 24.41], [2.46, 7.0, 24.39], [0.9, 8.37, 24.07], [2.44, 4.95, 24.11], [2.48, 9.75, 23.84], [-0.59, 9.81, 23.82], [0.9, 5.01, 22.65], [-2.16, 5.08, 22.56], [-0.59, 6.46, 22.32], [-2.14, 9.92, 22.39], [-2.17, 7.85, 22.18], [0.82, 7.96, 21.99], [-0.56, 10.1, 21.05], [2.37, 10.06, 20.86], [0.99, 4.57, 20.4], [2.43, 8.03, 20.67], [2.5, 6.02, 20.48], [-0.61, 5.89, 20.31]], "largest_force_eV_per_A": 0.049}, "run_times": ["structure search with the learned potential PET-MAD and D3 (147 atoms): 541 s on 16 vCPUs (Intel Xeon).", "r²SCAN+rVV10 relaxation of a slab in our DFT code, 7 runs (63 to 147 atoms): 56 to 504 s each on 16 vCPUs (AMD EPYC).", "r²SCAN+rVV10 single point of a slab in our DFT code, 7 runs (63 to 147 atoms): 45 to 547 s each on 16 vCPUs (AMD EPYC, Intel Xeon)."]}